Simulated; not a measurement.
{"formula": "BaSrCa2Pt", "space_group": "P4/mmm", "property": "Bader charges", "method": {"name": "r²SCAN, with Bader's analysis of the density", "program": "our DFT code", "known_error": "In our tests on over 100 crystals, our DFT code's and VASP's mean charges of an element differed by 0.01 e in the median, and by about 0.3 e at most, in perchlorates, where our DFT code's match a calculation with all the electrons."}, "notes": ["A Bader charge is not an oxidation state: in a salt it's usually smaller, and in an alloy it also counts how the atoms share the space.", "Our own script averages the atoms' charges, and gives any maximum of the density on a bond between two like atoms of a non-metal or metalloid to those atoms.", "Electrons between the atoms, as in an electride, count as an atom's unless the density has a maximum there.", "The values leave out spin–orbit coupling."], "caution": "The crystal's structure or ground state is in some doubt; see the notes after the results.", "structure": {"cell": {"a": 5.799, "c": 6.027}, "sites": [["Ba", "1a", 0, 0, 0], ["Sr", "1c", 0.5, 0.5, 0], ["Ca", "2e", 0, 0.5, 0.5], ["Pt", "1d", 0.5, 0.5, 0.5]], "relaxed_in": "r²SCAN", "starting_structure": "a calculated one from the Alexandria database"}, "values": {"mean_charges_e": {"Ba": 0.55, "Sr": 1.02, "Ca": 0.99, "Pt": -3.33}, "mean_basin_volumes_Å3": {"Ba": 48.4, "Sr": 28.8, "Ca": 25.4, "Pt": 69.6}, "electrons_outside_the_atoms_per_formula_unit": 0.22}, "ground_state": {"method": "r²SCAN", "program": "our DFT code", "energy_above_hull_meV_per_atom": 60, "magnetic_order": "ferromagnetic"}, "notes_on_the_results": {"notes": ["The density has maxima away from the nuclei, whose 0.22 electrons per formula unit belong to no atom.", "The basins leave out 2% of the cell, where the density is under 0.001 electrons per bohr³ or belongs to no atom.", "The remaining notes are on the crystal's structure and ground state.", "DFT often gives a metal weak moments that the real one lacks, so this one's may not be real."]}, "run_times": {"this_property": ["Our DFT code, r²SCAN single point with Bader charges (5 atoms, 432 k-points, spin-polarised): 3.5 min on 4 vCPUs (AMD EPYC)."]}}